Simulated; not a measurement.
{"formula": "Sr2Ni3CuSi2", "space_group": "P3m1", "property": "optical response and colour of a metal", "method": {"name": "r²SCAN", "program": "dft", "known_error": "In our tests on 21 metals, its reflectance near 633 nm missed the measured one by 4 percentage points in the median, but by 19 to 28 in copper, TiN and AuAl₂, and in an earlier test by 38 in VN."}, "notes": ["The spectrum is that of independent particles, without local fields or spin–orbit coupling. The free electrons' damping isn't calculated, but taken as 0.1 eV. The transitions between bands are smeared by 0.1 eV, and their lifetimes, which would smooth peaks and dips, are left out.", "A reflectance is a flat surface's at normal incidence, and the colour is that of its mirror reflection in daylight. They and ε are means over polarisations. The film is free-standing and has that mean ε, and the sunlight is AM1.5G. The sphere is far smaller than the wavelength, and a value for a range is a mean over photon energy.", "The lowest plasmon is taken as the first energy at which ε₁ rises through zero with an ε₂ under 2, or under 5 if that zero is sharp. The strongest peak of energy loss can lie far higher. Over 8 eV ε₁ often grazes zero, so the plasmon can be many eV wide, and another zero could have counted. Its energy hasn't been tested against measurement."], "structure": {"cell": {"a": 4.034, "c": 10.536}, "sites": [["Sr", "1a", 0, 0, 0], ["Sr", "1b", "1/3", "2/3", 0.4933], ["Ni", "1a", 0, 0, 0.2774], ["Ni", "1a", 0, 0, 0.716], ["Ni", "1b", "1/3", "2/3", 0.211], ["Cu", "1b", "1/3", "2/3", 0.782], ["Si", "1c", "2/3", "1/3", 0.2446], ["Si", "1c", "2/3", "1/3", 0.7347]], "relaxed_in": "r²SCAN", "starting_structure": "a calculated one from the Open Quantum Materials Database"}, "values": {"unscreened_plasma_energy_of_free_electrons_eV": 5.19, "least_unscreened_plasma_energy_over_polarisations_eV": 0.78, "polarisation_of_plasmon_and_onset": "across c", "lowest_plasmon_eV": 12.54, "interband_onset_eV": null, "reflectance_percent": {"450 nm": 46, "550 nm": 48, "633 nm": 53, "650 nm": 55}, "permittivity_at_633_nm": {"ε1": -2.7, "ε2": 10}, "interband_ε2": {"0.5 eV": 34, "0.75 eV": 12, "1 eV": 8.3, "1.25 eV": 9.0, "1.5 eV": 13, "2 eV": 9.4, "3 eV": 6.4, "5 eV": 4.3}, "plasmonic_quality_−ε1/ε2_at_633_nm": 0.27, "colour_CIELAB": {"L*": 75, "a*": 2, "b*": 3, "C*": 3}, "sunlight_absorbed_by_an_opaque_piece_percent": 41, "daylight_through_a_10_nm_film_percent": 41, "width_of_hyperbolic_range_eV": 0.68, "absorption_of_a_small_sphere_in_water_um2_per_um3": {"400 to 700 nm": 29, "700 to 1350 nm": 5.5}, "mean_interband_ε2_from_800_to_2500_nm": 12}, "ground_state": {"method": "r²SCAN", "program": "dft", "energy_above_hull_meV_per_atom": 8, "magnetic_order": "none"}, "notes_on_the_results": {"notes": ["The free electrons' plasma energy is 5.19 eV (6.3 across c and 0.8 along c). The plasmon is given for light polarised across c, where the crystal conducts best. That polarisation's ε₁ first rises through zero at 3.74 eV, but with an ε₂ of 4.3 that is too damped to count as a plasmon. With such a loss a zero counts only if its width is under a fifth of its energy, and this one's width is 2.08 eV. The lowest zero that is sharp, or has little loss, is the plasmon at 12.54 eV.", "Up to 8 eV, the mean ε₂ of the transitions between bands has local peaks of 13 at 1.5 eV, 6.4 at 4.6 eV and 5.4 at 6.4 eV. For light polarised across c, the ε₂ of the transitions between bands is already over 1 at 0.3 eV, the lowest energy that is looked at, so no onset is given. A clear window, in which it stays under 1 just above the plasmon, is looked for only where the plasmon lies under 5 eV.", "At 633 nm, by axis, ε is −5.2 + 7.9i across c and 2.2 + 14i along c. Depending on the polarisation, it reflects 56% across c and 45% along c, a contrast of 11 points.", "Between 0.5 and 5 eV, a small sphere of it in water absorbs with its most prominent peak at 4.96 eV, where its cross-section for each volume is 79 μm² per μm³ and ε is −1.3 + 4.7i for the polarisation that absorbs most. The sphere's plasmon needs ε₁ near −3.5 and a small ε₂.", "From 0.73 eV to 1.41 eV the crystal is hyperbolic: ε₁ is negative for one polarisation and positive for another, and in both larger in size than ε₂. The loss matters least at 0.96 eV, where ε is −41 + 16i across c and 13 + 4.3i along c. Its lower end is set by the positive ε₁, and just beyond it ε is 7.4 + 7.9i along c. Its upper end is set by the positive ε₁, and just beyond it ε is 19 + 19i along c."]}, "run_times": {"this_property": ["r²SCAN single point with independent-particle optics (8 atoms, 484 k-points, 121 bands, k·p interpolation between the k-points): 1.7 min on 4 vCPUs (AMD EPYC)."]}}